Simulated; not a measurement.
{"formula": "SrLa2Bi2", "space_group": "P4/mbm", "property": "orbital make-up of the electronic states", "method": {"name": "r²SCAN+rVV10, with Löwdin's projections of the states", "program": "our DFT code", "known_error": "In our tests on 61 crystals, our DFT code and VASP agreed within 0.05 eV on a centre and 1 point on a share nine times in ten, but another choice of orbitals often changes a share by 10 to 60% of itself, and typically moves a centre by 0.1 eV, or by 0.3 for an early metal's d and 0.7 for a metal's p."}, "notes": ["Our DFT code projects the states on free atoms' orbitals, made orthogonal by Löwdin's method, and our own script averages over energy, so counts and shares are approximate.", "A shell's centre is the mean energy of the middle 80% of its filled states, over all its element's atoms, and its marks are the means around their 10% and 90% points. Its count includes its share of the bonds, so a formally empty shell has one too.", "Energies are from the Fermi level, and states are counted down to −12 eV, or −17 for La 5d, Bi 6s and Bi 6p. A shell may have gaps between its marks, so its centre is a mean and needn't be a level. Weight in a distant band can pull a mark far out, and the centre too.", "Densities of states are of both spins, and are converged to about 5%, except beside narrow peaks and in dips. Those at the Fermi level are averaged over about 0.1 eV, so beside a steep edge they take in its tail.", "The rest of the states lies in shells that aren't named, such as most elements' outer s, or in no orbital, as between the atoms. Most metals' empty p shells aren't projected on, so their neighbours' counts and shares take in part of that weight.", "The empty d shell of Sr is projected on for the shares, and not for the counts.", "The d shells of Sr and La are wide enough to take in part of the neighbours' states, so their weight in the filled states and at the Fermi level can be too high.", "The f shell of La is empty in the free atom, so its count is mixed in from other states, and its weight in the filled states and at the Fermi level depends much on the projection.", "These states are calculated without spin–orbit coupling, which would split Bi 6p."], "caution": "The crystal's structure or ground state is in some doubt; see the notes after the results.", "values": {"filled_shells": {"La 5d": {"electrons_per_atom": 2.2, "centre_eV": -1.82, "lower_mark_eV": null, "upper_mark_eV": -0.3}, "La 4f": {"electrons_per_atom": 0.2, "centre_eV": -1.42, "lower_mark_eV": -3.5, "upper_mark_eV": -0.3}, "Bi 6s": {"electrons_per_atom": 1.6, "centre_eV": -10.74, "lower_mark_eV": -11.1, "upper_mark_eV": -10.4}, "Bi 6p": {"electrons_per_atom": 3.9, "centre_eV": -2.29, "lower_mark_eV": -3.4, "upper_mark_eV": -1.2}}, "states_at_the_fermi_level_per_eV_per_atom": 0.29, "mean_states_per_eV_per_atom_in_ranges_from_the_fermi_level": {"−1.5 to 0 eV": 0.59, "−0.3 to 0 eV": 0.66, "0 to 0.3 eV": 0.35, "0 to 1.5 eV": 1.28}, "shares_at_the_fermi_level_percent": {"La 5d": 60, "Sr 4d": 17, "Bi 6p": 7, "La 4f": 6, "the rest": 10}, "states_at_the_fermi_level_per_eV_per_atom_of_its_element": {"Sr 4d": 0.24, "La 5d": 0.43, "La 4f": 0.041, "Bi 6s": 0.004, "Bi 6p": 0.048}}, "structure": {"cell": {"a": 8.898, "c": 4.458}, "sites": [["Sr", "2a", 0, 0, 0], ["La", "4h", 0.1522, 0.6522, 0.5], ["Bi", "4g", 0.3499, 0.8499, 0]], "relaxed_in": "r²SCAN+rVV10", "starting_structure": "a calculated one from the Alexandria database"}, "ground_state": {"method": "r²SCAN+rVV10", "program": "our DFT code", "energy_above_hull_meV_per_atom": 47, "magnetic_order": "antiferromagnetic"}, "notes_on_the_results": {"notes": ["Part of La 5d lies far down, among the s bands, which pull its lower mark down to −6.1 eV, so that isn't given as a value.", "Within 1.5 eV of the Fermi level the density of states, per eV and atom and averaged over about 0.1 eV, is highest (4.91) at the upper end of that range. Within 1.5 eV of the Fermi level it is lowest (0.090) at −0.85 eV.", "The remaining notes are on the crystal's structure and ground state.", "Only some starts reach its moments, and DFT often gives such a metal moments that the real one lacks, so this one's may not be real.", "In its magnetic order, a distortion strains the crystal by up to 0.4%, which is averaged out in the structure that is given."]}, "run_times": {"this_property": ["Our DFT code, r²SCAN+rVV10 single point with density of states, 4 runs (10 atoms, 128 k-points, 960-point k-mesh for the density of states, spin-polarised): 4.4 to 4.9 min each on 16 vCPUs (AMD EPYC), summing to 18 min.", "Of these, the runs added for the analysis of the shells (methods run: r²SCAN+rVV10) used 2.5 vCPU-hours.", "Of these, the runs added for the analysis of the Fermi level (methods run: r²SCAN+rVV10) used 2.4 vCPU-hours.", "A calculation may also rest on runs that weren't added for it."]}}